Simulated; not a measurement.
{"conductor": "CoSi (B20)", "space_group": "P2_13 (198)", "shape": "a free-standing wire along [111]", "atoms_in_the_bare_cut's_repeat": "Co5Si5", "nominal_diameter_nm_at_r²SCAN's_lattice": 0.42, "series": ["The wires of CoSi (B20) along [111]"], "about": "The ballistic conductance counts the channels that are open along the current, with the atoms at rest. It's the most that this perfect periodic structure could pass, with ideal contacts, and isn't a resistivity: a real line conducts far less once it's longer than a mean free path, and roughness can scatter its surface's states most.", "method": "Plane-wave PAW DFT in VASP, in r²SCAN, PBEsol and RPBE, at 450 eV, with the datasets Si and Co, about 11 Å of vacuum and no dipole correction. The structure is r²SCAN's, and in PBEsol and RPBE it's scaled evenly to that method's own bulk volume, without being relaxed again. The self-consistent run, which gives the work function, has a Gaussian smearing of 0.06 eV, and k-points that span 60 Å or more. In its fixed potential we took the bands and their slopes at 44 k-points in r²SCAN, on a mesh that is 4 times as fine near the Fermi level. Our own script then continued each level linearly across its cell of that mesh, found the chemical potential at 300 K, and averaged the number of open channels over the electrons' energies. The bulk's values are calculated likewise, along the same direction. The nominal diameter and cross-section are those of a cylinder that holds the conductor's atoms at the bulk's mean volume for an atom. The excess energy is at 0 K, over as much of the bulk crystal as its atoms make. 1 fΩ m² is 10⁻¹⁵ Ω m², and one quantum is 77.5 µS.", "structure_found_by": "Of the round cuts of about this diameter through the crystal, we took the one that breaks the fewest bonds for its girth and keeps near the formula, by a count of bonds and not by DFT. It keeps r²SCAN's bulk lattice along its axis, in the shortest repeat. PBEsol relaxed all its atoms, both as cut and from a shaken start with no symmetry. The shaken one ended no lower, to within 5 meV, so r²SCAN then relaxed the other. Longer repeats and other packings weren't searched, so it needn't be the lowest form, and a real wire might reconstruct or break up. r²SCAN's relaxation has 0.1 eV of smearing, and k-points that span 40 Å or more. With those it also tried a start with parallel moments and one with mixed signs. The cell is 0.352 eV lower with moments, so it was relaxed again with them, and the other methods start from those. Each method's final run also started from larger moments, whose state is taken, with no further relaxation, if it's over 3 meV lower. r²SCAN was also searched again with its final run's settings, from parallel and mixed moments, and the lowest settled state is taken if it's over 3 meV lower, in that method alone and with no further relaxation. Another magnetic order may be lower still.", "tests": "Our sums gave free electrons' exact conductance within 1% in one, two and three dimensions, but they can miscount at a node or a small gap, usually upwards, unless the mesh there is very fine. Several metals' bulk conductances are within about 1% of those that a second code, our DFT code, gave by another method, and CoSi's and CuAl2's within 3%. A finer mesh moved most tested bulks' by at most about 1%. In six wires, of Cu, Ru, Mo, NiAl, CoSi and NbAs, a cutoff of 600 eV, 5 Å more vacuum or denser k-points in the self-consistent run moved r²SCAN's conductance by at most 1.3%, its excess energy by 0.2% and its work function by 0.09 eV (2%). Two other settings matter more. ", "lab_check": "The conductance hasn't been checked against measurements. The work functions missed our check, on 24 clean faces of ten elements, in films of 1.5 nm or more, against Derry, Kern and Worth's recommended values (as arXiv:1902.07811 quotes them). On average r²SCAN's were 0.28 eV (5.9%) off, PBEsol's 0.20 eV (4.2%) and RPBE's 0.41 eV (8.7%), mostly too low, where our mark was 5%. Their changes between faces were 38 to 43% off, against a mark of 35%, though about 89% had the right sign.", "doubts": ["Some of these results are doubtful; see the notes after them."], "results": {"r²SCAN": {"ballistic_conductance_along": {"[111]": {"in_quanta_of_2e2_over_h": 0.745, "per_area_of_the_cross_section_per_fOhm_m2": 0.416, "the_bulk's_per_fOhm_m2": 0.0674, "over_the_bulk's": 6.18, "quanta_with_the_chemical_potential_shifted_by_eV": {"-0.2": 1.28, "-0.1": 1.03, "+0.1": 0.518, "+0.2": 0.75}, "percent_in_the_up_spin": 100, "conductivity_over_the_bulk's_if_all_states_had_one_lifetime": 9.96}}, "density_of_states_at_the_chemical_potential_per_eV_and_atom_of_the_conductor": 0.4, "the_bulk's_density_of_states": 0.141, "work_function_eV": 4.67, "excess_energy_eV_per_atom": 1.572, "excess_energy_per_nominal_surface_J_m2": 2.51, "moments_in_the_atoms'_spheres_muB": {"least": -1.21, "most": 1.87, "sum": 3.16}}, "PBEsol": {"lengths_scaled_by": 1.0007, "ballistic_conductance_along": {"[111]": {"in_quanta_of_2e2_over_h": 1.38, "per_area_of_the_cross_section_per_fOhm_m2": 0.772, "the_bulk's_per_fOhm_m2": 0.0779, "over_the_bulk's": 9.91, "quanta_with_the_chemical_potential_shifted_by_eV": {"-0.2": 1.61, "-0.1": 0.918, "+0.1": 1.53, "+0.2": 1.62}, "percent_in_the_up_spin": 60, "conductivity_over_the_bulk's_if_all_states_had_one_lifetime": 15.2}}, "density_of_states_at_the_chemical_potential_per_eV_and_atom_of_the_conductor": 0.99, "the_bulk's_density_of_states": 0.159, "work_function_eV": 4.67, "excess_energy_eV_per_atom": 1.764, "excess_energy_per_nominal_surface_J_m2": 2.82, "moments_in_the_atoms'_spheres_muB": {"least": -0.37, "most": 1.44, "sum": 1.97}}, "RPBE": {"lengths_scaled_by": 1.0161, "ballistic_conductance_along": {"[111]": {"in_quanta_of_2e2_over_h": 1.15, "per_area_of_the_cross_section_per_fOhm_m2": 0.622, "the_bulk's_per_fOhm_m2": 0.0771, "over_the_bulk's": 8.07, "quanta_with_the_chemical_potential_shifted_by_eV": {"-0.2": 1.37, "-0.1": 0.948, "+0.1": 1.28, "+0.2": 1.94}, "percent_in_the_up_spin": 65, "conductivity_over_the_bulk's_if_all_states_had_one_lifetime": 9.89}}, "density_of_states_at_the_chemical_potential_per_eV_and_atom_of_the_conductor": 0.89, "the_bulk's_density_of_states": 0.172, "work_function_eV": 4.52, "excess_energy_eV_per_atom": 1.38, "excess_energy_per_nominal_surface_J_m2": 2.14, "moments_in_the_atoms'_spheres_muB": {"least": -0.57, "most": 1.65, "sum": 2.55}}, "PBEsol+SOC": {"no_result": "It's magnetic in PBEsol, and we added spin–orbit coupling only where there are no moments."}}, "agreement_on_the_conductance_per_area": {"[111]": {"range_across_methods_as_percent_of_their_mean": 59, "it_is": "above the bulk's in every method"}}, "inside_the_wire": {"about": "In r²SCAN. The shares of the conductance along [111] weigh each state by its projections on the atoms' spheres, which favour d orbitals.", "a_bond_joins_atoms_of_the_ideal_cut_within_A": 2.75, "percent_of_the_bulk's_bonds_lost": 57, "mean_change_in_a_bond's_length_percent": -0.0, "widest_distance_across_between_nuclei_A": 3.2, "percent_of_atoms_that_lost_a_bond": 100, "percent_of_the_conductance_on_those": 100}, "structure_in_r²SCAN": {"repeat_A": [[7.5921, 0.0, 0.0]], "currents'_directions": {"[111]": [1.0, 0.0, 0.0]}, "atoms_A": [["Co", 0.973, 3.103, 6.588], ["Si", 6.686, 2.796, 7.596], ["Si", 2.812, 3.856, 7.474], ["Co", 4.733, 2.833, 6.457], ["Si", 0.902, 4.981, 5.471], ["Co", 4.929, 4.352, 8.169], ["Si", 4.695, 5.035, 5.794], ["Si", 2.743, 1.931, 6.009], ["Co", 2.849, 4.056, 5.163], ["Co", 6.665, 4.807, 6.664]], "their_moments_muB": [0.39, -0.07, -0.03, 1.26, -0.01, 1.87, -0.03, -0.03, -1.21, 1.04]}, "notes_on_the_results": {"doubts": ["An atom moved by 1.3 Å from the ideal cut, so this has partly rebuilt itself, and may no longer have the named faces or the crystal's packing.", "A start with moments didn't settle or gave no result, so a lower magnetic state may be missed.", "It has moments in r²SCAN, unlike the bulk in these runs. r²SCAN tends to overestimate a metal's moments, so they may be too large or spurious."]}, "run_times": ["r²SCAN relaxation of a bulk crystal, in VASP, 2 runs (8 atoms): 38 to 70 s each on 16 vCPUs (AMD EPYC).", "r²SCAN bands of a bulk crystal, in VASP (8 atoms): 986 s on 32 vCPUs (Intel Xeon).", "PBEsol relaxation of a bulk crystal, in VASP, 2 runs (8 atoms): 15 to 37 s each on 16 vCPUs (AMD EPYC).", "PBEsol bands of a bulk crystal, in VASP (8 atoms): 560 s on 32 vCPUs (AMD EPYC).", "RPBE relaxation of a bulk crystal, in VASP, 2 runs (8 atoms): 25 to 71 s each on 16 vCPUs (AMD EPYC).", "RPBE bands of a bulk crystal, in VASP (8 atoms): 476 s on 32 vCPUs (Intel Xeon).", "PBEsol bands with spin–orbit coupling of a bulk crystal, in VASP (8 atoms): 2,521 s on 32 vCPUs (AMD EPYC).", "PBEsol relaxation of a wire, in VASP, which ended unfinished, 4 runs (10 atoms): 181 to 321 s each on 32 vCPUs (AMD EPYC, Intel Xeon).", "PBEsol relaxation of a wire, in VASP, 2 runs (10 atoms): 40 to 56 s each on 32 vCPUs (AMD EPYC, Intel Xeon).", "r²SCAN relaxation of a wire, in VASP, 2 runs (10 atoms): 138 to 182 s each on 32 vCPUs (AMD EPYC, Intel Xeon).", "r²SCAN single point of a wire, in VASP, 6 runs (10 atoms): 105 to 624 s each on 32 vCPUs (AMD EPYC, Intel Xeon).", "r²SCAN relaxation of a wire, in VASP, which ended unfinished, 6 runs (10 atoms): 251 to 974 s each on 32 vCPUs (AMD EPYC).", "r²SCAN bands of a wire, in VASP (10 atoms): 673 s on 32 vCPUs (AMD EPYC).", "r²SCAN single point of a bulk crystal, in VASP (8 atoms): 146 s on 16 vCPUs (AMD EPYC).", "PBEsol bands of a wire, in VASP (10 atoms): 520 s on 32 vCPUs (Intel Xeon).", "PBEsol single point of a wire, in VASP (10 atoms): 288 s on 32 vCPUs (AMD EPYC).", "PBEsol single point of a bulk crystal, in VASP (8 atoms): 75 s on 16 vCPUs (AMD EPYC).", "RPBE bands of a wire, in VASP (10 atoms): 430 s on 32 vCPUs (Intel Xeon).", "RPBE single point of a wire, in VASP (10 atoms): 114 s on 32 vCPUs (AMD EPYC).", "RPBE single point of a bulk crystal, in VASP (8 atoms): 88 s on 16 vCPUs (AMD EPYC)."]}